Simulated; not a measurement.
{"formula": "Cu2CdGeSe2S2", "space_group": "Fmm2", "property": "Seebeck coefficient against doping and temperature", "of": {"carriers": "electrons"}, "method": {"name": "Boltzmann equation at a constant relaxation time, on r²SCAN's bands with spin–orbit coupling", "program": "The DFT code and BoltzTraP2 26.3.1", "known_error": "In our tests on 18 doped crystals with gaps under 1 eV in r²SCAN, it missed 76 measured coefficients by 24 μV/K in the median, and nine in ten by under 100."}, "notes": ["BoltzTraP2 interpolated the bands from 350 k-points that symmetry leaves distinct, and misses further points near the edges by about 2 meV.", "The undoped values hang on the gap, and the coefficient above all on the assumption that electrons and holes have the same relaxation time. At 300 K they hold only for a perfect crystal, since a real one's defects can outnumber so few carriers. At 300 K the coefficient can be tens of μV/K off, since the sums count no state over 18 kT from the Fermi level.", "Each mass is that of one parabolic band with as many electrons and the same conductivity or Seebeck coefficient. Those are of the electrons alone, and count the undoped crystal's own among them.", "The values without an axis are for grains of all orientations side by side.", "While one sign of carrier conducts, the coefficient depends on how the relaxation time changes with energy, and not on its length. The second set of values has scattering in proportion to the density of states, which in doped crystals missed measurements by more, nearly always falling short, and sometimes had the wrong sign.", "Doping only moves the Fermi level in the static crystal's bands, which is crude at 10²¹ per cm³. Phonon drag and polarons are left out, and whether the crystal can be so doped or so heated isn't calculated.", "The remaining notes are on the crystal's structure and ground state.", "r²SCAN puts Cu's and Ag's filled d levels too high, so such a compound's gap is typically 0.6 to 1.1 eV too narrow, and can close."], "caution": "Some of these results are doubtful; see the notes after them.", "values": {"net_doping_per_cm3": [1e+18, 1e+19, 1e+20, 1e+21], "seebeck_coefficient_microvolt_per_K": {"300 K": [-213, -76, -37, null], "600 K": [-299, -143, -76, null], "900 K": [-202, -199, -117, null]}, "seebeck_coefficient_with_scattering_by_density_of_states_microvolt_per_K": {"300 K": [-157, -32, 30, null], "600 K": [-237, -75, 25, null], "900 K": [-209, -115, 9, null]}, "seebeck_coefficient_by_axis_microvolt_per_K": {"a": {"300 K": [-214, -77, -38, null], "600 K": [-297, -145, -81, null], "900 K": [-176, -201, -126, null]}, "b": {"300 K": [-214, -76, -39, null], "600 K": [-301, -143, -80, null], "900 K": [-214, -201, -121, null]}, "c": {"300 K": [-212, -75, -33, null], "600 K": [-299, -142, -68, null], "900 K": [-216, -195, -103, null]}}, "conductivity_over_relaxation_time_1e18_per_ohm_m_s": {"300 K": [0.23, 1.8, 10, null], "600 K": [0.2, 1.7, 9.7, null], "900 K": [0.5, 1.5, 8.9, null]}, "conductivity_over_relaxation_time_by_axis_1e18_per_ohm_m_s": {"a": {"300 K": [0.21, 1.7, 9.7, null], "600 K": [0.19, 1.5, 9.4, null], "900 K": [0.48, 1.4, 8.7, null]}, "b": {"300 K": [0.22, 1.8, 9.8, null], "600 K": [0.19, 1.6, 9.5, null], "900 K": [0.47, 1.4, 8.7, null]}, "c": {"300 K": [0.26, 2.1, 11, null], "600 K": [0.23, 1.9, 10, null], "900 K": [0.54, 1.6, 9.3, null]}}, "undoped_seebeck_coefficient_microvolt_per_K": {"300 K": -594, "600 K": -274, "900 K": -177}, "undoped_seebeck_coefficient_with_scattering_by_density_of_states_microvolt_per_K": {"300 K": -765, "600 K": -359, "900 K": -224}, "undoped_seebeck_coefficient_by_axis_microvolt_per_K": {"a": {"300 K": -466, "600 K": -222, "900 K": -140}, "b": {"300 K": -687, "600 K": -303, "900 K": -192}, "c": {"300 K": -632, "600 K": -296, "900 K": -197}}, "undoped_conductivity_over_relaxation_time_1e18_per_ohm_m_s": {"300 K": 0.00018, "600 K": 0.053, "900 K": 0.43}, "undoped_conductivity_over_relaxation_time_by_axis_1e18_per_ohm_m_s": {"a": {"300 K": 0.00018, "600 K": 0.051, "900 K": 0.42}, "b": {"300 K": 0.00016, "600 K": 0.049, "900 K": 0.41}, "c": {"300 K": 0.0002, "600 K": 0.058, "900 K": 0.47}}, "undoped_carriers_of_each_sign_per_cm3": {"300 K": 680000000000000.0, "600 K": 2.4e+17, "900 K": 2.4e+18}, "fermi_level_above_the_conduction_band_bottom_eV": {"300 K": [0.01, 0.13, 0.42, null], "600 K": [-0.05, 0.11, 0.39, null], "900 K": [-0.06, 0.06, 0.34, null]}, "conductivity_mass_in_electron_masses": {"300 K": [0.12, 0.15, 0.28, null], "600 K": [0.15, 0.17, 0.29, null], "900 K": [0.18, 0.2, 0.32, null]}, "seebeck_mass_in_electron_masses": {"300 K": [0.11, 0.12, 0.26, null], "600 K": [0.12, 0.13, 0.28, null], "900 K": [0.15, 0.16, 0.31, null]}, "highest_power_factor_over_relaxation_time_1e10_W_per_m_K2_s": {"300 K": 2.8, "600 K": 9.5, "900 K": 19}, "doping_at_that_power_factor_per_cm3": {"300 K": 2e+20, "600 K": 2e+20, "900 K": 3e+20}, "seebeck_coefficient_at_that_power_factor_microvolt_per_K": {"300 K": -41, "600 K": -74, "900 K": -99}, "with_a_coefficient_of_at_least_100_microvolt_per_K": {"highest_power_factor_over_relaxation_time_1e10_W_per_m_K2_s": {"300 K": 1.2, "600 K": 3.5, "900 K": 18}, "doping_at_that_power_factor_per_cm3": {"300 K": 3e+18, "600 K": 2e+19, "900 K": 3e+20}, "seebeck_coefficient_at_that_power_factor_microvolt_per_K": {"300 K": -131, "600 K": -100, "900 K": -100}}, "gap_of_these_bands_eV": 0.47}, "structure": {"cell": {"a": 7.944, "b": 7.976, "c": 10.792}, "sites": [["Cu", "8b", 0.25, 0.25, 0], ["Cd", "4a", 0, 0, 0.228], ["Ge", "4a", 0, 0, 0.7329], ["Se", "8c", 0, 0.2324, 0.8714], ["S", "8d", 0.2248, 0, 0.6024]], "relaxed_in": "r²SCAN", "starting_structure": "a calculated one from the Open Quantum Materials Database"}, "ground_state": {"method": "r²SCAN", "program": "dft", "energy_above_hull_meV_per_atom": 16, "magnetic_order": "none"}, "notes_on_the_results": {"notes": ["The undoped crystal's own electrons and holes change the coefficient by 10 μV/K or more up to 10¹⁸ per cm³ at 600 K and up to 10¹⁹ at 900 K, and the second set's often at heavier doping and lower temperature too. Those values hang on the gap, and on giving electrons and holes the same relaxation time. r²SCAN usually makes a gap too narrow. HSE06 gives these bands a gap of 1.19 eV.", "The bands have a gap of 0.47 eV, against a gap of 0.48 eV without spin–orbit coupling.", "Within 0.3 eV of their bottom, the conduction bands have minima at Γ (one valley).", "A null Seebeck coefficient at one doping is where the Fermi level would lie over 0.5 eV beyond the gap, which wasn't calculated.", "The highest power factor is sought among the dopings of 10¹⁷ to 10²¹ per cm³ that give the coefficient the carriers' own sign, and leave the Fermi level within 0.5 eV of the gap. At 300, 600 and 900 K it is still rising at one of those limits. At 300, 600 and 900 K its coefficient is under 100 μV/K in size, so the carriers' own conduction of heat would leave a poor thermoelectric."]}, "run_times": {"this_property": ["r²SCAN+SOC single point with band energies, 4 runs (8 atoms, 5×5×5 k-mesh): from 17 s (bands at 25 k-points) to 57 s (bands at 166 k-points) on 16 vCPUs (AMD EPYC), summing to 2.4 min.", "BoltzTraP2, band interpolation and Boltzmann transport (8 atoms, 10 bands, 350 irreducible k-points): 22 s on 4 vCPUs (AMD EPYC).", "BoltzTraP2, band interpolation and search for valleys (8 atoms, 10 bands, 350 irreducible k-points): 19 s on 4 vCPUs (AMD EPYC).", "Together these used 41 vCPU-minutes."]}}